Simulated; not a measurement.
{"formula": "ZrNiAl2", "space_group": "R-3m", "property": "Bader charges", "method": {"name": "r²SCAN, with Bader's analysis of the density", "program": "our DFT code", "known_error": "In our tests on over 100 crystals, our DFT code's and VASP's mean charges of an element differed by 0.01 e in the median, and by about 0.3 e at most, in perchlorates, where our DFT code's match a calculation with all the electrons."}, "notes": ["Sites are numbered by element in the order of the structure's list, and are given only where an element's atoms differ by 0.05 e or more.", "A Bader charge is not an oxidation state: in a salt it's usually smaller, and in an alloy it also counts how the atoms share the space.", "Our own script averages the atoms' charges, and gives any maximum of the density on a bond between two like atoms of a non-metal or metalloid to those atoms.", "Electrons between the atoms, as in an electride, count as an atom's unless the density has a maximum there."], "caution": "The crystal's structure or ground state is in some doubt; see the notes after the results.", "structure": {"cell": {"a": 5.21, "c": 23.804}, "sites": [["Zr", "3a", 0, 0, 0], ["Zr", "6c", 0, 0, 0.144], ["Ni", "3b", 0, 0, 0.5], ["Ni", "6c", 0, 0, 0.3348], ["Al", "18h", 0.1659, 0.8341, 0.2519]], "relaxed_in": "r²SCAN", "starting_structure": "a calculated one from the Alexandria database"}, "values": {"mean_charges_e": {"Zr": 1.27, "Ni": -2.47, "Al": 0.6}, "charges_of_unlike_sites_e": {"Zr1": 1.47, "Zr2": 1.17, "Ni1": -2.12, "Ni2": -2.65}, "mean_basin_volumes_Å3": {"Zr": 16.0, "Ni": 22.0, "Al": 12.1}}, "ground_state": {"method": "r²SCAN", "program": "our DFT code", "energy_above_hull_meV_per_atom": 41, "magnetic_order": "ferromagnetic", "kind_of_order_is_decided_in_this_method": false}, "notes_on_the_results": {"notes": ["The remaining notes are on the crystal's structure and ground state.", "Another structure of this formula, one from Alexandria in space group Cmcm, lies 35 meV per atom below the crystal.", "The magnetic order is undecided, since the lowest states are too close to rank with confidence. DFT often gives a metal weak moments that the real one lacks, so this one's may not be real."]}, "run_times": {"this_property": ["Our DFT code, r²SCAN single point with Bader charges (12 atoms, 784 k-points, spin-polarised): 24 s on 16 vCPUs (AMD EPYC)."]}}